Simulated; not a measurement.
{"formula": "Sc5NiIn4", "space_group": "P4/mmm", "property": "electric field gradients and quadrupole couplings", "method": {"name": "r²SCAN", "program": "our DFT code", "known_error": "In our tests on 74 crystals, none a known magnet or with a U, 83 quadrupole couplings lay typically 10% from the measured ones, but small ones can be far off, and in four salts with nearly degenerate d orbitals Fe's Mössbauer splittings were mostly 1.6 to 3 times too large."}, "notes": ["The gradients are for atoms at rest. Vzz is the tensor's principal value of largest size. A coupling is the size of eQVzz/h, for the isotope's tabulated quadrupole moment Q (Stone, IAEA, INDC(NDS)-0833, 2021). A site's number counts its element's sites in the structure's order.", "Spin–orbit coupling is left out, which can move the gradients at and beside In. In our tests it moved some heavy elements' by next to nothing, and Bi's in Bi₂Se₃ by over half.", "The gradient at Ni is less sure than the known error says. In our repeats of gradients over 0.3 × 10²¹ V/m² that passed our other checks, our DFT code's and VASP's sizes differed by over a quarter at 17 of 48 sites of Ni and 12 of 44 of Ir, against 4% of all others.", "The gradients are those of the magnetic state, whose order, uneven filling of the orbitals or slight distortion can give a site a gradient or an asymmetry that the structure's symmetry forbids. Where it makes a site's atoms differ, the largest is given. An NQR line leaves out the hyperfine field of that order, which would split it.", "The remaining notes are on the crystal's structure and ground state.", "r²SCAN can give a metal moments that are too large, or that the real one lacks, and can choose the wrong order."], "caution": "Some of these results are doubtful; see the notes after them.", "values": {"sites": {"Sc1": {"Vzz_1e21_V_per_m2": 1.21, "asymmetry": 0.0, "isotope": "45Sc", "quadrupole_coupling_size_MHz": 6.45, "highest_NQR_line_MHz": 1.38}, "Sc2": {"Vzz_1e21_V_per_m2": 1.23, "asymmetry": 0.0, "isotope": "45Sc", "quadrupole_coupling_size_MHz": 6.56, "highest_NQR_line_MHz": 1.41}, "Sc3": {"Vzz_1e21_V_per_m2": 0.43, "asymmetry": 0.0, "isotope": "45Sc", "quadrupole_coupling_size_MHz": 2.3, "highest_NQR_line_MHz": 0.492}, "Ni": {"Vzz_1e21_V_per_m2": 0.86, "asymmetry": 0.0, "isotope": "61Ni", "quadrupole_coupling_size_MHz": 3.35, "highest_NQR_line_MHz": 1.68}, "In1": {"Vzz_1e21_V_per_m2": -13.3, "asymmetry": 0.0, "Vzz_axis": "along c", "isotope": "115In", "quadrupole_coupling_size_MHz": 249, "highest_NQR_line_MHz": 41.5}, "In2": {"Vzz_1e21_V_per_m2": -11.1, "asymmetry": 0.0, "Vzz_axis": "along c", "isotope": "115In", "quadrupole_coupling_size_MHz": 208, "highest_NQR_line_MHz": 34.6}}}, "structure": {"cell": {"a": 3.199, "c": 20.492}, "sites": [["Sc", "1a", 0, 0, 0], ["Sc", "2g", 0, 0, 0.2129], ["Sc", "2g", 0, 0, 0.4258], ["Ni", "1d", 0.5, 0.5, 0.5], ["In", "2h", 0.5, 0.5, 0.1063], ["In", "2h", 0.5, 0.5, 0.318]], "relaxed_in": "r²SCAN", "starting_structure": "a calculated one from the Alexandria database"}, "ground_state": {"method": "r²SCAN", "program": "our DFT code", "energy_above_hull_meV_per_atom": 28, "magnetic_order": "ferrimagnetic", "kind_of_order_is_decided_in_this_method": false}, "notes_on_the_results": {"notes": ["By Löwdin's projections, In1's p orbital along the axis of Vzz holds 1.03 electrons, and the two across it 0.76 each on average; In2's p orbital along the axis of Vzz holds 1.04 electrons, and the two across it 0.78 each on average. These counts move charge from anions to cations, so they compare only between sites with like neighbours, and to about 0.03 electron. In our tests such counts followed large changes of a gradient, but not always those of about 10%.", "At Sc1, Sc2, Sc3 and Ni, a coarser mesh of k-points may change the gradient by up to a quarter, or by 0.04 × 10²¹ V/m² where it is small.", "The remaining notes are on the crystal's structure and ground state.", "The magnetic order is undecided, since the lowest states are too close to rank with confidence."]}, "run_times": {"this_property": ["Our DFT code, r²SCAN single point with electric field gradients, 2 runs (10 atoms, spin-polarised): 35 s (900 k-points) and 65 s (1,944 k-points) on 16 vCPUs (AMD EPYC).", "Our DFT code, r²SCAN single point (10 atoms, 484 k-points, spin-polarised): 30 s on 16 vCPUs (AMD EPYC).", "Together these used 35 vCPU-minutes."]}}